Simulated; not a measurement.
{"material": "amorphous Zr₀.₈B₀.₂O₁.₆₃N₀.₁₈ on monolayer MoS₂", "family": "amorphous insulators on monolayer channels", "design": {"channel": "MoS2", "host": "Zr", "guest": "B", "share": 0.2, "nitrogen": 0.1}, "what": "one periodic stack of amorphous Zr₀.₈B₀.₂O₁.₆₃N₀.₁₈ and monolayer MoS₂, with two interfaces", "formula": "Mo12Zr33B8H8N8O70S24", "method": "A stack is periodic, with one perfect trigonal prismatic sheet of 12 formula units between the two faces of a film of the insulator. The film was melted and quenched alone by the learned potential PET-MAD, with every mass set to 25 u, and four hydrogens on each face, which extra anions balance (two H₂O in an oxide). Restraints kept it within 21 Å, the anions apart, and each hydrogen on an anion near its face. That potential, with D3's dispersion, laid the sheet on the film and set the stack's height. Then r²SCAN+rVV10 relaxed its atoms for up to about eight steps at Γ, and r²SCAN at one other k-point lined up the sheet and the film's middle by the potentials at their atoms. The insulator's edges are medians over 6 cells of the glass alone, which PET-MAD quenched and r²SCAN relaxed. They are from PBE0 with 1/ε∞ of exact exchange, in one snapshot of PET-MAD's zero-point and 300 K vibrations. The sheet is cut from the 2H crystal, as r²SCAN+rVV10 relaxes that. Its edges are the free sheet's in HSE06, each moved as spin–orbit coupling moves r²SCAN's. The code is our DFT code, but for the crystal, the spin–orbit shifts and the glass's ε∞, which are VASP's.", "check_against_measurements": {"summary": "This method failed its check, against 20 barriers for holes by photoemission on MoS₂ and WS₂ of one or more layers. A change of insulator was 1.31 eV off (root mean square), where 0.5 was allowed and predicting no change gives 1.28. The values were 1.0 eV off, and the worst, one each of TiO₂ and ZnO, 2.5 eV. Three changes of channel on silica were 0.95 eV off, against 0.57. Six conduction edges by internal photoemission were from 0.4 eV too low to 1.4 eV too high. These figures are from before hydrogen was tethered to the anions in the melt. The channel's gap, which the barrier for electrons subtracts, is unchecked, as are the density, the permittivity and the bonds.", "properties": {}}, "caveats": ["The barriers rest on the dipoles of the film's faces, which the potential and the assumed amount of hydrogen set, and the standard errors leave that out. The potential feels no long-range field, and nothing keeps a film unpolarised. So a stack's barriers are for the film's middle, between faces whose own can differ by 2 eV. An insulator that is grown on a sheet may meet it quite differently, and its screening of the sheet's gap isn't included.", "A stack has a gap if r²SCAN gives it over 0.3 eV at its one k-point. The others are averaged in, and the mean is unsound if they are the majority.", "By our own rule, a cell is partly crystallised if its cations' strongest Bragg peak is over half a perfect crystal's. Glassy ones have 0.15 to 0.4 of it, and some lie between.", "The hybrid's gaps of these glasses can miss those of real films by about 2 eV either way. Silica's is 9.9 eV against a measured 8.9 (Afanas'ev and Stesmans, 2000).", "The quick quench leaves defects in some films, such as molecules of water, or silicon with under four anions."], "against_photoemission": "This very pair wasn't compared. In the check's ZrO₂ on monolayer MoS₂, the barrier for holes is 1.51 eV below one group's measured value. In the check's ZrO₂ on multilayer MoS₂, the barrier for holes is 0.23 eV above one group's measured value. Those two groups' measurements conflict by about 1.7 eV, once the calculated change with thickness is allowed for. Nitrogen moves the valence edge, and this design may miss by another amount.", "this_stack": {"electron_barrier_ev": 1.88, "hole_barrier_ev": 1.019, "r2scan_gap_at_one_k_point_ev": 1.962}, "mean_of_all_stacks": {"electron_barrier_ev": 1.737, "hole_barrier_ev": 1.161, "percent_with_a_gap": 100.0}, "partly_crystallised": false, "strongest_bragg_peak_of_the_cations": 0.212, "closest_pair_across_without_hydrogen": {"atoms": "S–O", "angstrom": 2.94}, "hydrogens_on_no_anion": 0, "oxygens_with_two_or_more_hydrogens": 0, "quench_ps": 14.4, "structure_from_learned_potential": {"lattice_angstrom": [[11.0, 0.0, 0.0], [-5.5, 9.526, 0.0], [0.0, 0.0, 24.639]], "sites_fractional": [["Mo", 0.1825, 0.6796, 0.0575], ["S", 0.849, 0.3469, 0.9949], ["S", 0.8488, 0.3457, 0.121], ["Mo", 0.3488, 0.0126, 0.0575], ["S", 0.0156, 0.68, 0.995], ["S", 0.017, 0.6806, 0.1212], ["Mo", 0.1825, 0.1802, 0.0574], ["S", 0.8499, 0.8473, 0.9948], ["S", 0.8485, 0.8471, 0.1214], ["Mo", 0.3488, 0.5129, 0.0565], ["S", 0.0155, 0.18, 0.9945], ["S", 0.0157, 0.1802, 0.1206], ["Mo", 0.5156, 0.8467, 0.0566], ["S", 0.1814, 0.513, 0.9941], ["S", 0.1834, 0.5135, 0.1205], ["Mo", 0.5155, 0.3461, 0.0572], ["S", 0.1819, 0.0125, 0.9947], ["S", 0.183, 0.0139, 0.1207], ["Mo", 0.6831, 0.6813, 0.0576], ["S", 0.3489, 0.3458, 0.9938], ["S", 0.3501, 0.3482, 0.1196], ["Mo", 0.849, 0.0132, 0.0577], ["S", 0.5166, 0.68, 0.9936], ["S", 0.5153, 0.6804, 0.1188], ["Mo", 0.6822, 0.1797, 0.0575], ["S", 0.3482, 0.8462, 0.9941], ["S", 0.3496, 0.8464, 0.1203], ["Mo", 0.8505, 0.5134, 0.0585], ["S", 0.5153, 0.1789, 0.9943], ["S", 0.5152, 0.1796, 0.1206], ["Mo", 0.0154, 0.8464, 0.0581], ["S", 0.6856, 0.5152, 0.9962], ["S", 0.682, 0.5136, 0.1208], ["Mo", 0.0157, 0.3465, 0.0577], ["S", 0.6833, 0.0141, 0.9942], ["S", 0.6815, 0.0127, 0.1203], ["N", 0.2577, 0.2896, 0.2411], ["O", 0.4148, 0.8936, 0.7308], ["O", 0.6321, 0.9171, 0.8116], ["Zr", 0.7993, 0.3501, 0.5668], ["Zr", 0.8987, 0.4094, 0.8007], ["Zr", 0.2593, 0.9899, 0.6118], ["Zr", 0.1923, 0.434, 0.4332], ["O", 0.2568, 0.3544, 0.3685], ["Zr", 0.141, 0.9263, 0.478], ["Zr", 0.5595, 0.3825, 0.8094], ["O", 0.7647, 0.484, 0.7998], ["O", 0.4731, 0.3412, 0.3201], ["O", 0.3393, 0.6418, 0.3881], ["Zr", 0.1518, 0.6153, 0.3395], ["O", 0.8612, 0.7281, 0.575], ["Zr", 0.4785, 0.2639, 0.5204], ["O", 0.0514, 0.9298, 0.6606], ["O", 0.2304, 0.3439, 0.7458], ["O", 0.8679, 0.3866, 0.4883], ["O", 0.5579, 0.0721, 0.4132], ["B", 0.9747, 0.7154, 0.5502], ["O", 0.7589, 0.8957, 0.5603], ["Zr", 0.8661, 0.2329, 0.6753], ["Zr", 0.2753, 0.039, 0.7736], ["O", 0.4987, 0.5132, 0.7811], ["O", 0.7692, 0.0584, 0.4893], ["O", 0.9785, 0.9677, 0.5114], ["Zr", 0.1249, 0.1513, 0.6897], ["O", 0.7973, 0.7739, 0.7802], ["O", 0.3157, 0.0596, 0.5255], ["Zr", 0.0446, 0.5834, 0.6611], ["O", 0.3035, 0.0991, 0.6929], ["O", 0.3664, 0.9483, 0.8212], ["Zr", 0.7502, 0.1952, 0.4467], ["N", 0.063, 0.5177, 0.4077], ["O", 0.8963, 0.6381, 0.6773], ["Zr", 0.7638, 0.7472, 0.5035], ["O", 0.9935, 0.2163, 0.735], ["O", 0.0844, 0.0268, 0.7585], ["Zr", 0.9474, 0.811, 0.7283], ["B", 0.5886, 0.463, 0.3366], ["Zr", 0.5285, 0.645, 0.4172], ["O", 0.3781, 0.6609, 0.8191], ["O", 0.0134, 0.2626, 0.4512], ["B", 0.3048, 0.2674, 0.6002], ["Zr", 0.326, 0.2183, 0.3802], ["Zr", 0.6383, 0.9823, 0.5598], ["O", 0.6237, 0.1802, 0.5184], ["O", 0.9764, 0.3971, 0.6213], ["O", 0.7391, 0.2252, 0.8234], ["O", 0.1248, 0.8158, 0.7596], ["O", 0.551, 0.5724, 0.3395], ["B", 0.6511, 0.8067, 0.6694], ["O", 0.1704, 0.1252, 0.5983], ["Zr", 0.8613, 0.6931, 0.3801], ["Zr", 0.602, 0.7325, 0.7873], ["O", 0.7164, 0.4903, 0.3503], ["Zr", 0.7044, 0.555, 0.6243], ["O", 0.5027, 0.2008, 0.7604], ["N", 0.2738, 0.8151, 0.4697], ["O", 0.0912, 0.8384, 0.3908], ["O", 0.257, 0.0392, 0.3383], ["O", 0.0654, 0.6112, 0.8318], ["Zr", 0.0506, 0.5822, 0.4831], ["Zr", 0.6531, 0.7781, 0.2947], ["O", 0.7576, 0.1615, 0.6007], ["O", 0.4584, 0.0181, 0.6308], ["O", 0.3617, 0.5939, 0.6264], ["O", 0.8441, 0.8539, 0.4221], ["Zr", 0.3954, 0.5006, 0.6986], ["O", 0.2231, 0.6261, 0.7124], ["O", 0.3306, 0.2063, 0.8254], ["O", 0.456, 0.2683, 0.4407], ["B", 0.7206, 0.9882, 0.3505], ["O", 0.9448, 0.104, 0.6452], ["O", 0.3889, 0.4903, 0.4645], ["Zr", 0.5829, 0.0543, 0.7879], ["B", 0.3439, 0.8164, 0.5149], ["O", 0.5535, 0.3941, 0.8879], ["N", 0.4845, 0.6459, 0.2483], ["O", 0.4187, 0.225, 0.6073], ["B", 0.1025, 0.3212, 0.7662], ["Zr", 0.4328, 0.8722, 0.4014], ["O", 0.2068, 0.7836, 0.6397], ["O", 0.3487, 0.3532, 0.5527], ["N", 0.9591, 0.7129, 0.4864], ["O", 0.6163, 0.8915, 0.6394], ["O", 0.772, 0.8002, 0.6623], ["N", 0.5415, 0.7228, 0.7085], ["O", 0.7435, 0.9904, 0.296], ["O", 0.977, 0.5917, 0.5707], ["Zr", 0.9471, 0.06, 0.4436], ["Zr", 0.3956, 0.7935, 0.6576], ["Zr", 0.3418, 0.4594, 0.2908], ["O", 0.2822, 0.8404, 0.3445], ["B", 0.2036, 0.9085, 0.3563], ["Zr", 0.9448, 0.9539, 0.5967], ["O", 0.6838, 0.6046, 0.4401], ["O", 0.1831, 0.4985, 0.2893], ["O", 0.7122, 0.3633, 0.6438], ["Zr", 0.263, 0.7449, 0.783], ["O", 0.0819, 0.3871, 0.8071], ["O", 0.5695, 0.7555, 0.4855], ["O", 0.1011, 0.8506, 0.5602], ["N", 0.5994, 0.8512, 0.3686], ["O", 0.812, 0.0957, 0.3843], ["O", 0.2807, 0.3267, 0.6482], ["O", 0.9314, 0.4212, 0.7213], ["O", 0.9838, 0.6393, 0.3162], ["O", 0.8209, 0.7654, 0.3147], ["O", 0.2003, 0.5335, 0.5083], ["O", 0.1488, 0.0945, 0.431], ["O", 0.5986, 0.6164, 0.5668], ["Zr", 0.4064, 0.5799, 0.5451], ["O", 0.6735, 0.1382, 0.7111], ["O", 0.549, 0.4641, 0.6771], ["Zr", 0.5327, 0.2001, 0.6754], ["O", 0.6691, 0.4312, 0.5525], ["N", 0.4174, 0.813, 0.5571], ["H", 0.913, 0.5844, 0.2898], ["H", 0.2971, 0.2258, 0.2335], ["H", 0.4474, 0.667, 0.2139], ["H", 0.1686, 0.2582, 0.2195], ["H", 0.3193, 0.5619, 0.8271], ["H", 0.0247, 0.669, 0.8399], ["H", 0.6289, 0.4381, 0.9136], ["H", 0.2714, 0.222, 0.8496]]}, "structure_after_r2scan": {"lattice_angstrom": [[11.0, 0.0, 0.0], [-5.5, 9.526, 0.0], [0.0, 0.0, 24.639]], "sites_fractional": [["Mo", 0.2557, 0.7232, 0.0536], ["S", 0.9221, 0.3898, 0.99], ["S", 0.922, 0.3896, 0.1169], ["Mo", 0.4222, 0.0564, 0.0537], ["S", 0.0892, 0.7234, 0.9902], ["S", 0.0891, 0.7231, 0.117], ["Mo", 0.2553, 0.2233, 0.0542], ["S", 0.9225, 0.8898, 0.99], ["S", 0.9219, 0.89, 0.1169], ["Mo", 0.422, 0.5563, 0.0541], ["S", 0.0893, 0.2233, 0.9902], ["S", 0.0873, 0.2226, 0.1167], ["Mo", 0.5889, 0.89, 0.0532], ["S", 0.2558, 0.5564, 0.9903], ["S", 0.255, 0.5563, 0.1171], ["Mo", 0.588, 0.3894, 0.0537], ["S", 0.2556, 0.057, 0.9904], ["S", 0.2555, 0.0562, 0.1173], ["Mo", 0.7557, 0.7235, 0.0534], ["S", 0.4205, 0.3894, 0.991], ["S", 0.4223, 0.39, 0.1177], ["Mo", 0.9217, 0.0562, 0.0532], ["S", 0.5883, 0.7224, 0.99], ["S", 0.59, 0.7243, 0.1166], ["Mo", 0.7553, 0.223, 0.0535], ["S", 0.4219, 0.8899, 0.99], ["S", 0.4226, 0.8897, 0.1169], ["Mo", 0.9228, 0.5565, 0.0536], ["S", 0.5883, 0.2229, 0.9903], ["S", 0.5888, 0.223, 0.1171], ["Mo", 0.0888, 0.8898, 0.0537], ["S", 0.756, 0.5564, 0.9907], ["S", 0.7556, 0.5566, 0.1169], ["Mo", 0.0886, 0.3898, 0.0535], ["S", 0.7553, 0.0567, 0.9897], ["S", 0.7552, 0.0562, 0.1167], ["N", 0.2408, 0.2748, 0.2413], ["O", 0.396, 0.8829, 0.7318], ["O", 0.6089, 0.9065, 0.8132], ["Zr", 0.7781, 0.3382, 0.5673], ["Zr", 0.8805, 0.3994, 0.8015], ["Zr", 0.2372, 0.9762, 0.6133], ["Zr", 0.1711, 0.4207, 0.4339], ["O", 0.2353, 0.3409, 0.3691], ["Zr", 0.1197, 0.9141, 0.48], ["Zr", 0.5497, 0.3752, 0.8092], ["O", 0.7539, 0.4838, 0.7969], ["O", 0.4529, 0.3272, 0.3222], ["O", 0.3172, 0.6268, 0.3886], ["Zr", 0.1287, 0.6002, 0.3392], ["O", 0.8382, 0.7139, 0.5763], ["Zr", 0.4573, 0.2502, 0.5215], ["O", 0.0298, 0.9183, 0.6629], ["O", 0.2113, 0.3337, 0.7478], ["O", 0.8464, 0.3741, 0.489], ["O", 0.5344, 0.0559, 0.414], ["B", 0.9514, 0.7018, 0.551], ["O", 0.7366, 0.8821, 0.5617], ["Zr", 0.8444, 0.2193, 0.6756], ["Zr", 0.2552, 0.0331, 0.7758], ["O", 0.483, 0.5032, 0.7838], ["O", 0.7482, 0.0469, 0.4912], ["O", 0.9555, 0.9541, 0.5124], ["Zr", 0.1037, 0.139, 0.6901], ["O", 0.777, 0.768, 0.7809], ["O", 0.2935, 0.0453, 0.5276], ["Zr", 0.0228, 0.5697, 0.6615], ["O", 0.2818, 0.0872, 0.6944], ["O", 0.3473, 0.9399, 0.8216], ["Zr", 0.7286, 0.1822, 0.4475], ["N", 0.0424, 0.5048, 0.4084], ["O", 0.878, 0.6275, 0.6789], ["Zr", 0.7396, 0.7325, 0.5053], ["O", 0.9747, 0.2062, 0.7352], ["O", 0.0647, 0.0178, 0.7602], ["Zr", 0.9274, 0.7985, 0.7305], ["B", 0.5681, 0.4503, 0.3381], ["Zr", 0.5086, 0.6342, 0.4176], ["O", 0.3548, 0.6475, 0.8191], ["O", 0.9893, 0.2497, 0.4508], ["B", 0.2828, 0.2552, 0.6011], ["Zr", 0.303, 0.2039, 0.3812], ["Zr", 0.6174, 0.97, 0.5614], ["O", 0.6023, 0.1692, 0.5191], ["O", 0.9556, 0.3832, 0.6219], ["O", 0.7127, 0.2201, 0.8243], ["O", 0.1053, 0.8081, 0.7624], ["O", 0.5287, 0.5586, 0.3397], ["B", 0.6291, 0.7926, 0.6705], ["O", 0.1487, 0.1127, 0.5999], ["Zr", 0.8395, 0.6803, 0.3833], ["Zr", 0.5805, 0.7213, 0.7893], ["O", 0.6961, 0.4788, 0.3517], ["Zr", 0.683, 0.5428, 0.6261], ["O", 0.4817, 0.1916, 0.7606], ["N", 0.2513, 0.8015, 0.4714], ["O", 0.0679, 0.826, 0.3929], ["O", 0.2348, 0.0243, 0.3398], ["O", 0.0467, 0.6001, 0.8328], ["Zr", 0.0295, 0.5692, 0.4834], ["Zr", 0.634, 0.7651, 0.2946], ["O", 0.7345, 0.1496, 0.602], ["O", 0.4367, 0.0069, 0.6321], ["O", 0.3415, 0.582, 0.6279], ["O", 0.8158, 0.8397, 0.424], ["Zr", 0.3743, 0.4876, 0.6997], ["O", 0.2012, 0.6161, 0.7137], ["O", 0.318, 0.2003, 0.8291], ["O", 0.4317, 0.2534, 0.4423], ["B", 0.6968, 0.9725, 0.3521], ["O", 0.921, 0.0883, 0.6465], ["O", 0.3681, 0.4781, 0.465], ["Zr", 0.5617, 0.044, 0.7883], ["B", 0.3215, 0.8032, 0.5168], ["O", 0.5606, 0.3965, 0.8885], ["N", 0.4687, 0.6293, 0.2469], ["O", 0.3968, 0.2136, 0.6083], ["B", 0.0821, 0.3088, 0.7676], ["Zr", 0.4088, 0.8568, 0.4031], ["O", 0.1857, 0.772, 0.6407], ["O", 0.3254, 0.34, 0.5535], ["N", 0.9367, 0.6996, 0.4873], ["O", 0.5955, 0.8793, 0.6408], ["O", 0.7484, 0.783, 0.6629], ["N", 0.5205, 0.71, 0.71], ["O", 0.7225, 0.9757, 0.2976], ["O", 0.9545, 0.5785, 0.572], ["Zr", 0.9239, 0.0466, 0.4451], ["Zr", 0.3745, 0.7816, 0.6586], ["Zr", 0.3229, 0.4457, 0.2906], ["O", 0.257, 0.8239, 0.3465], ["B", 0.1796, 0.8933, 0.358], ["Zr", 0.9226, 0.9383, 0.5978], ["O", 0.6611, 0.5897, 0.4412], ["O", 0.1659, 0.4865, 0.2893], ["O", 0.6932, 0.3534, 0.6448], ["Zr", 0.2434, 0.7366, 0.7838], ["O", 0.0588, 0.3709, 0.8093], ["O", 0.5452, 0.7404, 0.4871], ["O", 0.0764, 0.8383, 0.562], ["N", 0.5754, 0.8362, 0.3692], ["O", 0.7876, 0.0804, 0.386], ["O", 0.2596, 0.315, 0.6493], ["O", 0.9122, 0.4087, 0.7221], ["O", 0.9616, 0.626, 0.3184], ["O", 0.7986, 0.7512, 0.3175], ["O", 0.1781, 0.5194, 0.5092], ["O", 0.1259, 0.0804, 0.4325], ["O", 0.5754, 0.6015, 0.5684], ["Zr", 0.3844, 0.567, 0.5456], ["O", 0.6526, 0.1278, 0.712], ["O", 0.5271, 0.4475, 0.6794], ["Zr", 0.5113, 0.1909, 0.6756], ["O", 0.6471, 0.4183, 0.5537], ["N", 0.3967, 0.8002, 0.5584], ["H", 0.8867, 0.5705, 0.2933], ["H", 0.2815, 0.2123, 0.2326], ["H", 0.4298, 0.6471, 0.2122], ["H", 0.1447, 0.2345, 0.224], ["H", 0.2966, 0.5481, 0.8268], ["H", 0.0068, 0.6585, 0.8416], ["H", 0.6481, 0.4535, 0.9072], ["H", 0.2605, 0.2199, 0.8532]]}, "definitions": "The barrier for holes is the channel's valence edge less the insulator's, and that for electrons is the insulator's conduction edge less the channel's. By our own rule, the glass's valence edge passes over one filled level for every 20 anions, which in oxides usually puts it 0.2 to 0.7 eV under the highest, and with nitrogen can put it further. Its conduction edge passes over up to as many empty levels that are spread over fewer than ten atoms.", "run_times": ["r²SCAN and HSE06 on the channel in our DFT code, 2 runs (3 to 12 atoms): 8 to 30 s each on 16 vCPUs (AMD EPYC, Intel Xeon).", "melt, quench and vibrations of the glass with PET-MAD, 6 runs (104 atoms): 1,571 to 3,755 s each on 4 vCPUs (AMD EPYC).", "r²SCAN relaxation of the glass in our DFT code, 6 runs (104 atoms): 183 to 572 s each on 16 vCPUs (AMD EPYC).", "levels of the glass in our DFT code, once with HSE06 and twice with dielectric-dependent PBE0, 6 runs (104 atoms): 199 to 357 s each on 16 vCPUs (AMD EPYC, Intel Xeon).", "melt and quench of the film with PET-MAD, 16 runs (127 atoms): 1,242 to 2,470 s each on 4 vCPUs (AMD EPYC, Intel Xeon).", "relaxation of the sheet on the film with PET-MAD and D3, 16 runs (163 atoms): 419 to 796 s each on 4 vCPUs (AMD EPYC).", "r²SCAN+rVV10 relaxation of the stack in our DFT code, 16 runs (163 atoms): 75 to 118 s each on 16 vCPUs (AMD EPYC, Intel Xeon)."]}